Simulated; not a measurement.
{"formula": "(H3O)UVO6", "space_group": "P2_1/c", "property": "electric field gradients and quadrupole couplings", "method": {"name": "r²SCAN+rVV10", "program": "dft", "known_error": "In our tests on 74 crystals, 83 quadrupole couplings of various elements lay typically 10% from the measured ones, and within 25% four times in five, though small ones can be far off."}, "notes": ["The gradients are for atoms at rest. Vzz is the tensor's principal value of largest size. A coupling is the size of eQVzz/h, for the isotope's tabulated quadrupole moment Q (Stone, IAEA, INDC(NDS)-0833, 2021). A site's number counts its element's sites in the structure's order. The gradients are calculated with harder PAW data than usual, which can change the gradients at elements other than U by about a tenth.", "Spin–orbit coupling is left out, which can move the gradients at and beside U. In our tests it moved some heavy elements' by next to nothing, and Bi's in Bi₂Se₃ by over half.", "Our tests had no ²H. Where water or a CH₃, NH₃ or NH₄ group turns, a measured coupling is an average, and can be far smaller.", "The remaining notes are on the crystal's structure and ground state.", "Where empty 5f levels set the gap, that in r²SCAN+rVV10 can be far narrower than a hybrid functional's, and we haven't tested it against measurement.", "With spin–orbit coupling a gap in r²SCAN+rVV10 is usually too narrow, so it needn't be nearer the real one than the gap without."], "caution": "The crystal's structure or ground state is in some doubt; see the notes after the results.", "values": {"sites": {"U": {"Vzz_1e21_V_per_m2": 89.7, "asymmetry": 0.41, "Vzz_axis": "towards a neighbouring O"}, "V": {"Vzz_1e21_V_per_m2": 1.07, "asymmetry": 0.52, "isotope": "51V", "quadrupole_coupling_size_MHz": 1.35, "highest_NQR_line_MHz": 0.281}, "O1": {"Vzz_1e21_V_per_m2": -4.31, "asymmetry": 0.24, "isotope": "17O", "quadrupole_coupling_size_MHz": 2.67, "highest_NQR_line_MHz": 0.792}, "O2": {"Vzz_1e21_V_per_m2": -4.56, "asymmetry": 0.29, "isotope": "17O", "quadrupole_coupling_size_MHz": 2.82, "highest_NQR_line_MHz": 0.833}, "O3": {"Vzz_1e21_V_per_m2": -2.37, "asymmetry": 0.74, "isotope": "17O", "quadrupole_coupling_size_MHz": 1.47, "highest_NQR_line_MHz": 0.405}, "O4": {"Vzz_1e21_V_per_m2": 2.04, "asymmetry": 0.08, "isotope": "17O", "quadrupole_coupling_size_MHz": 1.26, "highest_NQR_line_MHz": 0.379}, "O5": {"Vzz_1e21_V_per_m2": 1.61, "asymmetry": 0.59, "isotope": "17O", "quadrupole_coupling_size_MHz": 0.997, "highest_NQR_line_MHz": 0.282}, "O6": {"Vzz_1e21_V_per_m2": 1.16, "asymmetry": 0.26, "isotope": "17O", "quadrupole_coupling_size_MHz": 0.716, "highest_NQR_line_MHz": 0.212}, "O7": {"Vzz_1e21_V_per_m2": -13.9, "asymmetry": 0.18, "isotope": "17O", "quadrupole_coupling_size_MHz": 8.6, "highest_NQR_line_MHz": 2.56}, "H1": {"Vzz_1e21_V_per_m2": 1.6, "asymmetry": 0.23, "isotope": "2H", "quadrupole_coupling_size_MHz": 0.111, "highest_NQR_line_MHz": 0.089}, "H2": {"Vzz_1e21_V_per_m2": 2.34, "asymmetry": 0.17, "isotope": "2H", "quadrupole_coupling_size_MHz": 0.162, "highest_NQR_line_MHz": 0.128}, "H3": {"Vzz_1e21_V_per_m2": 3.01, "asymmetry": 0.13, "isotope": "2H", "quadrupole_coupling_size_MHz": 0.208, "highest_NQR_line_MHz": 0.163}}}, "structure": {"cell": {"a": 6.72, "b": 8.191, "c": 10.432, "beta": 108.19}, "sites": [["U", "4e", 0.0191, 0.0232, 0.3222], ["V", "4e", 0.1338, 0.6423, 0.5581], ["O", "4e", 0.0358, 0.06, 0.1091], ["O", "4e", 0.0593, 0.6526, 0.0015], ["O", "4e", 0.1403, 0.7091, 0.7323], ["O", "4e", 0.245, 0.0551, 0.7424], ["O", "4e", 0.2849, 0.0976, 0.3928], ["O", "4e", 0.3696, 0.622, 0.5627], ["O", "4e", 0.471, 0.236, 0.6401], ["H", "4e", 0.3688, 0.7282, 0.8115], ["H", "4e", 0.3926, 0.1657, 0.6878], ["H", "4e", 0.4335, 0.1995, 0.5451]], "relaxed_in": "r²SCAN+rVV10", "starting_structure": "a calculated one from the Materials Project"}, "ground_state": {"method": "r²SCAN+rVV10", "program": "dft", "energy_above_hull_meV_per_atom": 12, "magnetic_order": "none"}, "notes_on_the_results": {"notes": ["The remaining notes are on the crystal's structure and ground state.", "The ground state's band edges weren't searched for again with spin–orbit coupling, so its gap with that may be too wide."]}, "run_times": {"this_property": ["r²SCAN+rVV10 single point with electric field gradients (48 atoms, 72 k-points, 800 eV cutoff): 1.9 min on 16 vCPUs (AMD EPYC)."]}}